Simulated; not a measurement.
{"formula": "V12WSn3", "space_group": "Pmmm", "property": "magnetic ordering temperature, exchange couplings and magnons", "method": {"name": "r²SCAN linear response, with a classical Monte Carlo", "program": "The DFT code and UppASD 6.0.2"}, "notes": ["The spins are turned slightly, with all the electrons free to relax, and the energy is mapped on E = −Σ J e·e over pairs of unit vectors, so a positive J favours parallel spins.", "The response is on a k-mesh of 432 points, with 172 empty bands and a smearing of 0.1 eV.", "The model leaves out anisotropy, which can hold a collinear order against a small gain.", "The Curie–Weiss temperature is much rougher than an ordering temperature, and can have the wrong sign where couplings compete.", "A coupling's neighbours are the number of such pairs that an atom of its first site has, on average.", "An element's sites are numbered as they come in the structure.", "The values leave out spin–orbit coupling."], "caution": "Some of these results are doubtful; see the notes after them.", "structure": {"cell": {"a": 4.915, "b": 4.926, "c": 9.818}, "sites": [["V", "2i", 0.26, 0, 0], ["V", "2j", 0.2505, 0, 0.5], ["V", "2r", 0, 0.5, 0.1178], ["V", "2r", 0, 0.5, 0.3726], ["V", "4v", 0.5, 0.2594, 0.241], ["W", "1f", 0.5, 0.5, 0], ["Sn", "1h", 0.5, 0.5, 0.5], ["Sn", "2q", 0, 0, 0.2488]], "relaxed_in": "r²SCAN", "starting_structure": "a calculated one from the Alexandria database"}, "values": {"neel_temperature_K": null, "mean_field_temperature_K": null, "curie_weiss_temperature_K": -306, "model_keeps_the_order": false, "magnon_bandwidth_meV": null, "mean_spins_within_spheres_μB": {"V2": 0.95, "V3": 0.3, "V4": 0.59}, "chief_couplings": [{"pair": "V3–V3", "distance_Å": 2.31, "neighbours": 1, "spins": "opposed", "J_meV": -4.1}, {"pair": "V2–V2", "distance_Å": 2.46, "neighbours": 2, "spins": "opposed", "J_meV": -46.7}, {"pair": "V2–V2", "distance_Å": 4.92, "neighbours": 2, "spins": "parallel", "J_meV": 6.5}, {"pair": "V2–V2", "distance_Å": 4.92, "neighbours": 2, "spins": "parallel", "J_meV": -3.1}, {"pair": "V2–V2", "distance_Å": 7.37, "neighbours": 1, "spins": "opposed", "J_meV": -3.5}, {"pair": "V2–V2", "distance_Å": 7.37, "neighbours": 1, "spins": "opposed", "J_meV": -0.6}, {"pair": "V4–V4", "distance_Å": 2.5, "neighbours": 1, "spins": "opposed", "J_meV": -13.8}, {"pair": "V3–V4", "distance_Å": 2.5, "neighbours": 1, "spins": "opposed", "J_meV": -8.8}, {"pair": "V2–V4", "distance_Å": 3.02, "neighbours": 4, "spins": "half opposed", "J_meV": -9.6}, {"pair": "V2–V4", "distance_Å": 4.6, "neighbours": 4, "spins": "half opposed", "J_meV": 2.7}]}, "ground_state": {"method": "r²SCAN", "program": "dft", "energy_above_hull_meV_per_atom": 32, "magnetic_order": "antiferromagnetic"}, "notes_on_the_results": {"notes": ["With all its spins parallel, the crystal lies 9.0 meV per spin above this order in r²SCAN, which is far less than in the model. So its spins don't follow the model, and none of these values can be relied on.", "In this calculation it is a metal. The moment on V1 (0.22 μB) counts as induced, and not as a spin.", "All of one atom's couplings add up to: V2 +106, V3 +17.7, V4 +26.0 meV. In such a sum each counts as positive where it favours this order. The model fades them out between 7 and 14 Å, and each sum is of the faded ones, though the chief couplings are given whole. Pairs that the crystal's symmetry relates have different couplings in this order, which no Heisenberg model on a rigid lattice would give. The couplings are therefore averaged, and then add up to: V2 +102, V3 +17.4, V4 +22.4 meV. In the model, parallel spins lie 47 meV per spin above this order, with the structure held.", "Cooled in UppASD, the model ends in a spiral or canted state, 4.3 meV per spin below this order. That gain is 15.5% of the cooled state's energy. In that state the V2–V4 pairs at 3.02 Å that are opposed in this order have a mean cosine of 0.00, and the V2–V4 pairs at 3.02 Å that are parallel in this order have a mean cosine of 0.00. That is for the averaged couplings. With those that were calculated, a small turn lowers this order's energy markedly, so a canted state or another order may lie lower.", "In a classical Monte Carlo (UppASD) the cooled state orders at 136 K, against 464 K in mean field. Since that state isn't the collinear order that was calculated, neither of its temperatures is given as a value. Couplings from small turns may not hold so far from the calculated order, so they suggest only that turning some spins would lower it. Moments this small change their size as they turn, which the model leaves out, so the temperatures may be wrong by a factor of two or more.", "The remaining notes are on the crystal's structure and ground state.", "DFT often gives a metal weak moments that the real one lacks, so this one's may not be real.", "In its magnetic order, a distortion strains the crystal by up to 0.3% and shifts atoms by up to 0.02 Å, which is averaged out in the structure that is given."]}, "run_times": {"this_property": ["r²SCAN single point (16 atoms, 64 k-points, spin-polarised, light settings): 42 s on 4 vCPUs (AMD EPYC).", "r²SCAN single point with exchange couplings (16 atoms, 432 k-points, spin-polarised): 2.8 h on 16 vCPUs (AMD EPYC).", "UppASD, classical Heisenberg Monte Carlo temperature scan with the model's ground state (6 spins and 866 couplings per cell, supercells of some thousands of spins): 84 s on 16 vCPUs (AMD EPYC).", "Together these used 44 vCPU-hours."]}}